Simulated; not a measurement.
{"formula": "BiCuOSe", "space_group": "P4/nmm", "property": "band gap", "method": {"name": "HSE06, without phonons or spin–orbit coupling, but for the values that name the coupling", "program": "dft", "known_error": "In our tests on 56 compounds of Tl, Pb or Bi, HSE06 without spin–orbit coupling missed the measured gap by 0.5 eV on average, and was usually too wide."}, "notes": ["HSE06's band edges were sought on its k-mesh, at points where the ground state's bands lie at or near their edges, and where its own levels pointed to a narrower gap. So a place that symmetry doesn't fix is usually taken from those bands, and is only rough.", "The change that spin–orbit coupling makes to the gap is from HSE06 made self-consistent with it.", "In our tests on 16 gaps under 4 eV, HSE06 with the coupling was 0.2 eV narrower than measured on average, and it can be 1 eV narrower in an ionic crystal.", "Coordinates of k are in the reciprocal axes of the conventional cell.", "The remaining notes are on the crystal's structure and ground state.", "The ground state's two gaps alone don't show whether spin–orbit coupling has inverted the bands."], "structure": {"origin_choice": 2, "cell": {"a": 3.917, "c": 9.035}, "sites": [["Bi", "2c", 0.25, 0.25, 0.3612], ["Cu", "2a", 0.75, 0.25, 0], ["O", "2b", 0.75, 0.25, 0.5], ["Se", "2c", 0.25, 0.25, 0.8276]], "relaxed_in": "r²SCAN", "starting_structure": "a calculated one from the Materials Project"}, "values": {"band_gap_eV": 1.13, "gap_type": "indirect", "valence_top_at": "near k = (0.19, 0.17, 0.01)", "conduction_bottom_at": "Γ", "least_direct_gap_eV": 1.24, "least_direct_gap_at": "Z", "band_gap_with_spin_orbit_eV": 0.72, "gap_type_with_spin_orbit": "direct, or nearly so", "least_direct_gap_with_spin_orbit_eV": 0.72}, "measured": ["The measured band gap is 0.82 eV, at an unstated temperature, by infrared diffuse reflectance, on a powder, taken here to be of the form with space group P4/nmm (Richard et al., Journal of Solid State Chemistry, 2012).", "The measured optical gap is 0.8 eV, at room temperature, by diffuse reflectance, on a powder, taken here to be of the form with space group P4/nmm (Berardan et al., Materials, 2015).", "A measured gap includes the effects of vibrations and of spin–orbit coupling, which usually narrow it, and an optical one is lower again by the exciton's binding. Where the gap is indirect, a value that isn't said to be direct or indirect may be the lowest direct gap.", "A measured optical gap includes the effect of vibrations, which usually narrow it, by as much as 1 eV in the widest gaps. The exciton's binding lowers it too, and only some calculations include that. It can lie above a calculated one where the gap is indirect or forbidden, or where it is read from a Tauc plot, which depends on the kind of transition that is assumed.", "Measured: band gap 0.84 eV (tetragonal ZrSiCuAs-type, powder, UV-Vis-NIR diffuse reflectance).", "Measured: band gap 0.8 eV (ZrSiCuAs type, approximate)."], "ground_state": {"method": "r²SCAN", "program": "dft", "energy_above_hull_meV_per_atom": 0, "band_gap_eV": 0.56, "band_gap_with_spin_orbit_eV": 0.21, "magnetic_order": "none"}, "run_times": {"this_property": ["HSE06 single point with band energies (8 atoms, 147 k-points, bands at 6 k-points): 51 s on 16 vCPUs (AMD EPYC).", "HSE06+SOC single point with band energies, 2 runs (8 atoms, 147 k-points): 2.9 min (bands at 5 k-points) and 5.6 min (bands at 2 k-points) on 32 vCPUs.", "Together these used 4.8 vCPU-hours."]}}